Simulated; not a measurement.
{"formula": "GeO2", "space_group": "P3_121", "property": "surface energy and band edges", "of": {"face": "(0 1 -1 1)", "termination": "O, with GeO at 0.42 Å beneath it as cut"}, "method": {"name": "r²SCAN on a slab, with HSE06 for the band edges that are marked so", "program": "dft", "known_error": "In our tests on ten faces, ionisation energies were on average 0.4 eV off in HSE06 and 0.8 in r²SCAN, and up to 1.1 and 1.7 too low (MgO), and seven faces' affinities 0.3 and 0.4 eV off on average, and up to 0.9 and 1.2; the surface energy is untested."}, "notes": ["The band edges are the crystal's own, and leave out the face's states in the gap.", "The cut breaks 5.6 Ge–O (1.74 Å) bonds per nm², for the two new faces together.", "The slab is bare and stoichiometric. A learned potential (PET-OMat) chose its cut and starting positions, from which r²SCAN relaxed it, with its middle held. A reconstruction may have been missed.", "The remaining notes are on the crystal's structure and ground state.", "A real form can lie above another if it is made at high pressure or temperature. DFT can also misrank two forms, as r²SCAN puts rutile above anatase, and hcp Co above bcc.", "The gap in r²SCAN is typically 20 to 30% too narrow, by our tests."], "caution": "Some of these results are doubtful; see the notes after them.", "structure": {"cell": {"a": 4.988, "c": 5.675}, "sites": [["Ge", "3a", 0.451, 0, "1/3"], ["O", "6c", 0.093, 0.6968, 0.4232]], "relaxed_in": "r²SCAN", "starting_structure": "a measured one from the Crystallography Open Database", "slab": {"atoms": 45, "thickness_A": 17.2, "surface_cell": {"a": 4.99, "b": 7.56, "gamma": 109.3}}}, "values": {"surface_energy_J_per_m2": 1.51, "ionisation_energy_eV": 10.16, "electron_affinity_eV": 5.94, "ionisation_energy_hse06_eV": 11.1, "electron_affinity_hse06_eV": 5.63, "gap_at_face_eV": 1.99, "filled_surface_states_above_valence_top_eV": 2.22, "tensile_surface_stress_averaged_over_directions_N_per_m": 1.2, "outer_atoms_move_out_from_slab_middle_A": {"O": -0.11}}, "ground_state": {"method": "r²SCAN", "program": "dft", "energy_above_hull_meV_per_atom": 58, "magnetic_order": "none"}, "notes_on_the_results": {"notes": ["Relaxing forms new Ge–O bonds of 1.91 Å in place of severed ones.", "It moves Ge atoms by up to 1.5 Å, so the values are of a face that has rearranged, and may no longer end as it was cut.", "Those states suggest that broken Ge–O bonds are left dangling, and a face that rebonds can have a far lower energy and other band edges.", "The surface stress isn't converged with thickness: a thinner slab gives 1.0 N/m.", "The remaining notes are on the crystal's structure and ground state.", "The crystal lies 58 meV per atom above another structure of this formula, one from the Materials Project in space group P4_2/mnm."]}, "run_times": {"this_property": ["The learned potential PET-OMat, first guess at the structure, which DFT may not use (9 atoms): 16 s on 4 vCPUs (AMD EPYC).", "The learned potential PET-OMat, screening and relaxations of candidate slabs, 3 runs (at most 128 atoms): from 1.7 min (1 face) to 7.0 min (13 faces) on 16 vCPUs, summing to 11 min.", "r²SCAN relaxation in a fixed cell, 6 runs (cell with vacuum): from 20 s (27 atoms, 16 k-points, 4 steps) to 4.4 min (54 atoms, 8 k-points, 11 steps) on 16 vCPUs (AMD EPYC), summing to 11 min.", "r²SCAN single point, 9 runs: from 5 s (9 atoms, 5×5×5 k-mesh) to 56 s (27 atoms, 15 k-points, cell with vacuum) on 4 vCPUs, summing to 5.1 min.", "r²SCAN single point, 3 runs (cell with vacuum): from 27 s (45 atoms, 15 k-points) to 45 s (54 atoms, 10 k-points) on 16 vCPUs (AMD EPYC), summing to 1.7 min.", "r²SCAN single point with band energies, 2 runs (45 atoms, cell with vacuum): 61 s (20 k-points, bands at 28 k-points) and 2.6 min (15 k-points, bands at 26 k-points) on 16 vCPUs (AMD EPYC).", "r²SCAN single point with band energies, 2 runs (9 atoms, bands at 1 k-point): 7 s (4×4×4 k-mesh) and 7 s (72 k-points) on 4 vCPUs (Intel Xeon).", "HSE06 single point with band energies (9 atoms, 4×4×4 k-mesh, bands at 2 k-points): 19 s on 16 vCPUs (Intel Xeon).", "HSE06 single point, 2 runs (27 atoms, 9 k-points, cell with vacuum): 2.0 to 2.7 min each on 16 vCPUs (AMD EPYC).", "Together these used 8.8 vCPU-hours.", "These runs were for 4 cuts of its faces together."]}}